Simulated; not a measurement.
{"formula": "Ti2Pd6Au", "space_group": "C2/m", "property": "Bader charges", "method": {"name": "r²SCAN, with Bader's analysis of the density", "program": "our DFT code", "known_error": "In our tests on over 100 crystals, our DFT code's and VASP's mean charges of an element differed by 0.01 e in the median, and by about 0.3 e at most, in perchlorates, where our DFT code's match a calculation with all the electrons."}, "notes": ["Sites are numbered by element in the order of the structure's list, and are given only where an element's atoms differ by 0.05 e or more.", "A Bader charge is not an oxidation state: in a salt it's usually smaller, and in an alloy it also counts how the atoms share the space.", "Our own script averages the atoms' charges, and gives any maximum of the density on a bond between two like atoms of a non-metal or metalloid to those atoms.", "Electrons between the atoms, as in an electride, count as an atom's unless the density has a maximum there.", "The values leave out spin–orbit coupling."], "values": {"mean_charges_e": {"Ti": 1.58, "Pd": -0.42, "Au": -0.61}, "charges_of_unlike_sites_e": {"Pd1": -0.39, "Pd2": -0.43, "Pd3": -0.45}, "mean_basin_volumes_Å3": {"Ti": 9.7, "Pd": 16.4, "Au": 18.8}}, "structure": {"cell": {"a": 8.85, "b": 3.903, "c": 8.321, "beta": 108.44}, "sites": [["Ti", "4i", 0.3228, 0, 0.7641], ["Pd", "4i", 0.0023, 0, 0.3309], ["Pd", "4i", 0.3329, 0, 0.1113], ["Pd", "4i", 0.3331, 0, 0.4443], ["Au", "2a", 0, 0, 0]], "relaxed_in": "r²SCAN", "starting_structure": "a calculated one from the Alexandria database"}, "ground_state": {"method": "r²SCAN", "program": "our DFT code", "energy_above_hull_meV_per_atom": 56, "magnetic_order": "none"}, "run_times": {"this_property": ["Our DFT code, r²SCAN single point with Bader charges (9 atoms, 675 k-points): 18 s on 16 vCPUs (Intel Xeon)."]}}